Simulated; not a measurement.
{"title": "GaCH₃(g) → GaCH₃*, on Ge(001)-2×1", "sort": "adsorption of a growth species", "process": "epitaxy on Ge from the vapour, or its doping, pretreatment or contamination", "equation": "GaCH₃(g) → GaCH₃*", "surface": "Ge(001)-2×1: rows of dimers, eight to a cell. It is clean. In the equation, * marks a group on the surface.", "molecules": ["monomethylgallium"], "series": [{"series": "adsorption of a growth species, as the reaction changes (crystal: Ge; face: (001)-2×1; cover: none)", "what_changes": "the reaction", "here": "GaCH₃(g) → GaCH₃*"}, {"series": "adsorption of a growth species, as the crystal changes (reaction: GaCH₃(g) → GaCH₃*; face: (001)-2×1; cover: none)", "what_changes": "the crystal", "here": "Ge"}], "method": {"slab": "The slab has 7 atomic layers, and was built at the bulk's r²SCAN+rVV10 lattice constants. Its lowest two layers are held, as is the underside's ending of H. The top's reconstruction and cover were chosen, and weren't tested against others. For this record DFT relaxed all but the 64 held atoms of the slab's 144 (Ge₁₁₂H₃₂), in a periodic cell of 16.00 by 16.00 Å at 90° (2.56 nm²) that is 25 Å high.", "dft": "Plane-wave PAW DFT in our DFT code, with a cutoff of 510 eV (around which the plane waves fade out), the single k-point (0.25, 0.25), Gaussian smearing of 0.02 eV and a dipole correction. Each gas is one molecule in a box, at the same cutoff. Structures were converged on r²SCAN+rVV10's own forces, to 0.03 eV/Å unless a doubt says otherwise, by our optimiser, in which a learned potential only chooses the next point. Each energy is then a single point with a search for lower electronic states, magnetic ones included. The values in HSE06-D3(BJ), rev-vdW-DF2 and RPBE are such single points on r²SCAN+rVV10's structures, and not those methods' own minima or saddles. RPBE has no dispersion term, so can put a state that dispersion binds, as it does a large adsorbed molecule, far too high.", "search": "Where a state's sites or forms were searched, that was done with the potential PET-MAD (PET-MAD-S 1.6, learned from r²SCAN without spin), with D3(BJ) added. DFT relaxed the lowest few, and its lowest is given, passing over any that were seen to have split or swapped atoms. A lower form may exist."}, "known_errors": ["This sort of step hasn't been checked against measurements. Where 17 of our saddles' energies from the gas were set against experiments, mostly for small molecules on silicon and metals, r²SCAN+rVV10 was off by 0.38 eV on average (70% of their mean size), and too low in 16. On the same structures the error was 0.30 eV (55%) in rev-vdW-DF2, 0.28 eV (51%) in RPBE.", "On our structures, mostly of non-metals, VASP's single points repeated 133 of r²SCAN+rVV10's barriers to 0.008 eV on average (1% of their mean size), and 159 reaction energies to 0.012 eV (1%). A finer k-mesh moved such values by under 0.01 eV on average (under 1%), and by 0.17 eV at most.", "Energies are electronic ones, extrapolated to no smearing, with no zero-point, thermal or entropy terms and no spin–orbit coupling. They hold for this slab and coverage, and the slab's size wasn't varied for this case."], "values": [{"quantity": "adsorption energy", "definition": "The energy with the molecule in the lowest place that was found, less that of the surface and the molecule apart, so it's negative where it binds. No path from the gas was calculated.", "eV": {"r²SCAN+rVV10": -2.26, "HSE06-D3(BJ)": -2.16, "rev-vdW-DF2": -1.79, "RPBE": -1.26}, "agreement": "The slab's 3 methods with dispersion agree on the sign, and span 0.47 eV, or 21% of r²SCAN+rVV10's value. RPBE, without dispersion, has the same sign as r²SCAN+rVV10."}], "states": {"about": "All of these are r²SCAN+rVV10's, unless a key names another method. An atom's number is its place in the cell, and a bonded neighbour is any atom within about 1.3 times the sum of the covalent radii, which at a saddle can be a mere contact. Bader's charges are left out where their basins were doubtful, and on a slab with covalent bonds between like atoms, where their signs can mislead. Löwdin's are on another scale, and are too positive by the electrons that their orbitals miss, as their mean shows. A slab's gap and edges are those of the whole thin slab at its k-points, surface states and underside included, so they aren't the material's own. Those points omit Γ, so they can overstate even the slab's gap, and serve only to compare states. Where a molecule has no bound empty level, its LUMO is a state of its box. The dipole is the whole cell's, and is positive where its positive end is on top.", "each": [{"state": "the surface", "formula": "Ge₁₁₂H₃₂", "forms_relaxed_by_dft": 2, "loewdin_charges_e": {"mean of all atoms": 0.03}, "gap_eV": {"r²SCAN+rVV10": 0.72, "HSE06-D3(BJ)": 1.07}, "band_edges_from_the_vacuum_eV": {"r²SCAN+rVV10": {"highest_filled": -5.14, "lowest_empty": -4.41}, "HSE06-D3(BJ)": {"highest_filled": -5.23, "lowest_empty": -4.15}}, "dipole_e_Å": -0.1}, {"state": "GaCH₃ in the gas", "formula": "GaCH₃", "bonded_neighbours_Å": {"Ga1": "C2 2.02", "C2": "H5 1.10, H3 1.10, H4 1.10, Ga1 2.02"}, "loewdin_charges_e": {"Ga1": 0.39, "C2": -0.82, "mean of all atoms": 0.03}, "homo_lumo_gap_eV": {"r²SCAN+rVV10": 3.1, "HSE06-D3(BJ)": 3.63}}, {"state": "GaCH₃ on the surface", "formula": "GaGe₁₁₂CH₃₅", "forms_relaxed_by_dft": 8, "bonded_neighbours_Å": {"Ga145": "C146 1.96, Ge16 2.45, Ge12 2.57, Ge28 2.88", "C146": "H148 1.09, H149 1.09, H147 1.09, Ga145 1.96"}, "loewdin_charges_e": {"Ga145": 0.41, "C146": -0.73, "mean of all atoms": 0.03}, "gap_eV": {"r²SCAN+rVV10": 0.73, "HSE06-D3(BJ)": 1.08}, "band_edges_from_the_vacuum_eV": {"r²SCAN+rVV10": {"highest_filled": -5.01, "lowest_empty": -4.28}, "HSE06-D3(BJ)": {"highest_filled": -5.1, "lowest_empty": -4.02}}, "dipole_e_Å": 0.07, "positions_Å": "Ge12 11.27 8.14 15.45; Ge16 11.15 11.88 15.35; Ge28 11.85 10.00 13.85; Ga145 12.26 10.16 16.70; C146 14.00 9.73 17.51; H147 14.49 8.95 16.93; H148 14.63 10.61 17.56; H149 13.83 9.35 18.52"}]}, "run_times": ["relaxations with the learned potential PET-MAD and D3(BJ) (149 atoms): 496 s on 8 vCPUs (AMD EPYC).", "r²SCAN+rVV10 relaxation in our DFT code, with the learned potential PET-MAD choosing the steps, 10 runs (144 to 149 atoms): 106 to 963 s each on 16 vCPUs (AMD EPYC, Intel Xeon).", "r²SCAN+rVV10 single point in our DFT code, with a search for lower electronic states, 10 runs (144 to 149 atoms): 188 to 1,169 s each on 16 vCPUs (AMD EPYC, Intel Xeon).", "rev-vdW-DF2 single point in our DFT code, with a search for lower electronic states, 2 runs (144 to 149 atoms): 129 to 292 s each on 16 vCPUs (AMD EPYC).", "RPBE single point in our DFT code, with a search for lower electronic states, 2 runs (144 to 149 atoms): 130 to 205 s each on 16 vCPUs (AMD EPYC).", "HSE06-D3(BJ) single point in our DFT code, with a search for lower electronic states (144 atoms): 38 s on one H200.", "r²SCAN+rVV10 relaxation of a molecule in our DFT code, with the learned potential PET-MAD choosing the steps (5 atoms): 16 s on 8 vCPUs (AMD EPYC).", "r²SCAN+rVV10 single point of a molecule in our DFT code, with a search for lower electronic states (5 atoms): 24 s on 8 vCPUs (AMD EPYC).", "rev-vdW-DF2 single point of a molecule in our DFT code, with a search for lower electronic states (5 atoms): 12 s on 8 vCPUs (AMD EPYC).", "RPBE single point of a molecule in our DFT code, with a search for lower electronic states (5 atoms): 10 s on 8 vCPUs (AMD EPYC).", "HSE06-D3(BJ) single point of a molecule in our DFT code, with a search for lower electronic states (5 atoms): 21 s on 8 vCPUs (AMD EPYC).", "ωB97M-V single point of a molecule in our DFT code, with a search for lower electronic states (5 atoms): 65 s on 8 vCPUs (AMD EPYC).", "HSE06-D3(BJ) single point in our DFT code, with a search for lower electronic states (149 atoms): 41 s on one H100."]}